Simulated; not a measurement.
{"material": "amorphous SiO₂/largely crystalline HfO₂ with an oxide layer of 75% Ge and 25% Ti", "family": "dipole layers between amorphous silica and largely crystalline hafnia", "design": {"dopant": "Ge", "codopant": "Ti", "share": 25}, "added_cations_1e14_per_cm2": {"Ge": 5.44, "Ti": 1.81}, "method": "Learned potentials made this structure. NEP89 quenched the two films, and PET-MAD relaxed them, and then, with every mass set to 25 u, melted the middle of the stack at 5000 K, held it at 3200 K for 4.5 ps, cooled it to 1400 K in 9 ps and then to 100 K, and relaxed it. r²SCAN at 500 eV (PAW, Γ point, dipole correction) then relaxed it for up to 12 steps, towards 0.12 eV/Å. Atoms tagged 0 stayed where the potentials put them, and those tagged 2 moved as one body. The undoped stacks' and crystalline oxides' values were calculated beforehand in the DFT code, with the same PAW files. A threshold shift is the vacuum step of a blank, which is the same stack with a layer of HfO₂, less this stack's.", "check_against_measurements": "This method missed its check: for six elements, differences between mean shifts were 0.32 V off, where 0.25 was allowed and predicting no change gives 0.44. That supports a large change's direction, and not its size. The other quantities are unchecked. No measured shift was compared for Ge. Measured with Ti alone, in other stacks: about +0.25 V for 1 nm of its oxide (Maeng et al., Applied Physics Letters 96, 082905, 2010).", "limits": "There is no silicon channel, gate metal or fixed charge, and the layer was put at the interface by hand. The potentials have no explicit long-range electrostatics. PET-MAD's energies favour large dipoles more than r²SCAN's do, so it probably exaggerates differences between layers. The slab's free faces can set its gap. The melt's height is fixed by an assumed volume for each oxide, which the added thickness mostly repeats.", "note": "This is one small glass. Its step scatters from glass to glass by 0.6 to 1.2 V, depending on the layer, so only the mean of many is a prediction. A state's shares are as the DFT code divides it among the atoms, and another division would give other shares.", "zero_of_the_shifts": "The blank only adds HfO₂ to HfO₂, which should shift nothing, yet its vacuum step lies 0.26 ± 0.05 V from that of the stack with no layer, for an unknown cause. So the zero of these shifts is unsure by about that much, and those from the blank were mostly more negative than the measured ones. This layer's mean shift is negative from the blank and positive from the stack with no layer, so the calculation doesn't show which way it moves a threshold.", "threshold_shift_of_all_cells_V": {"mean": -0.03, "standard_error": 0.064, "cells": 124, "mean_from_the_stack_with_no_layer": 0.237}, "r2SCAN": {"vacuum_step_hafnia_less_silica_eV": -0.024, "slab_gap_eV": 2.579, "highest_filled_state_shares": {"O": 0.95, "Si": 0.0, "Hf": 0.05, "Ge": 0.0, "Ti": 0.0}, "lowest_empty_state_shares": {"O": 0.21, "Si": 0.01, "Hf": 0.0, "Ge": 0.02, "Ti": 0.75}, "threshold_shift_V": -1.469, "largest_force_left_eV_per_angstrom": 0.113, "dopants": {"Ge": {"effective_coordination_number": 3.96, "oxygen_bond_angstrom": 1.753, "share_of_its_oxygens_on_Si": 0.3, "share_of_its_oxygens_on_Hf": 0.55}, "Ti": {"effective_coordination_number": 3.98, "oxygen_bond_angstrom": 1.809, "share_of_its_oxygens_on_Si": 0.71, "share_of_its_oxygens_on_Hf": 0.0}}, "Si_O_Si_bridges": 40, "oxygens_on_one_Si": 16, "O_O_bonds": 0}, "HSE06_on_that_structure": {"vacuum_step_hafnia_less_silica_eV": -0.054, "slab_gap_eV": 3.782}, "structure_from_the_learned_potentials": {"cell_angstrom": [10.5, 10.5, 29.0], "elements": "O Si Si O O Si Si O O Si O O Si O O O O O Si O O O O O O O O O Si O O Si O O O Si Si O O O Si O O O Si O O Si O O Si Si Si O Si O O O O Si O O Si Si Si O Si Si O O O O Hf Hf O Hf Hf O O O Hf Hf O O O O O O O O O O Hf O O O Hf Hf Hf O O O O O O Hf O Hf O O O O O O O O O Hf Hf Hf O O O Hf O O O Hf O O Hf Hf Hf O O Hf O O Hf O O Hf O Hf O O Ge O O Ge O Ti O O O Ge Ti O O O Ge Ge O O O O Ge O", "tags": "100010111110100100110000101010101110111100001000010111000110101000100110121112112212122212122221121221112221121211222221211111121211212222111122111111111111111111111111", "positions_angstrom": [[10.369, 0.288, 9.711], [2.773, 7.508, 6.059], [5.548, 6.995, 6.863], [3.584, 1.217, 7.804], [4.141, 2.314, 17.489], [3.217, 6.475, 8.569], [10.256, 4.37, 10.335], [0.723, 6.919, 18.572], [4.261, 0.085, 10.003], [7.994, 7.376, 12.733], [7.528, 2.529, 9.314], [2.497, 7.604, 7.659], [5.576, 2.624, 16.728], [8.548, 8.969, 5.901], [0.393, 4.509, 6.638], [0.324, 9.338, 12.697], [6.854, 7.806, 7.375], [10.115, 5.268, 9.001], [3.715, 1.458, 9.371], [3.151, 5.426, 12.745], [9.142, 8.653, 8.472], [6.147, 5.694, 6.102], [2.276, 0.732, 5.672], [8.913, 0.657, 7.438], [4.734, 6.684, 14.427], [10.33, 0.14, 5.294], [2.135, 6.957, 14.727], [8.212, 4.478, 7.345], [1.383, 8.671, 11.595], [4.796, 1.503, 5.522], [8.963, 4.456, 11.301], [2.027, 4.667, 6.591], [3.01, 6.464, 10.189], [2.232, 1.735, 9.932], [4.776, 2.574, 9.885], [0.05, 9.358, 8.892], [6.094, 3.361, 9.375], [5.538, 9.167, 15.726], [7.175, 8.038, 13.967], [1.375, 7.149, 12.116], [6.69, 4.342, 6.802], [7.545, 0.778, 5.178], [4.416, 7.71, 5.907], [2.776, 3.269, 6.182], [7.582, 9.872, 11.16], [5.593, 3.934, 7.944], [2.401, 5.958, 5.624], [9.656, 5.201, 7.453], [9.346, 6.672, 6.842], [8.481, 0.425, 12.037], [8.824, 0.057, 5.906], [0.678, 1.571, 10.294], [2.217, 5.891, 11.508], [0.902, 8.568, 10.035], [1.202, 10.078, 5.999], [2.55, 5.073, 8.08], [4.798, 6.534, 8.223], [1.129, 4.762, 11.104], [2.812, 9.337, 11.904], [6.364, 1.635, 5.935], [6.465, 4.617, 10.295], [6.475, 1.238, 7.517], [7.381, 4.644, 11.629], [3.366, 1.736, 6.289], [7.773, 1.135, 8.5], [0.888, 9.844, 7.59], [3.31, 5.916, 14.334], [8.456, 7.984, 7.167], [6.737, 3.186, 5.69], [10.388, 2.861, 9.772], [7.55, 10.464, 9.642], [1.851, 8.677, 5.406], [4.841, 3.293, 19.74], [4.581, 2.22, 23.396], [6.662, 6.572, 16.497], [6.096, 5.931, 18.331], [1.144, 8.693, 19.651], [2.83, 1.072, 23.82], [4.407, 7.177, 18.112], [1.421, 9.853, 17.976], [2.828, 10.138, 22.293], [6.333, 10.136, 22.291], [10.0, 6.201, 15.854], [4.58, 3.473, 21.815], [7.22, 1.25, 14.299], [6.333, 8.763, 23.761], [9.831, 8.762, 23.773], [8.092, 8.725, 21.81], [4.602, 1.302, 12.742], [2.828, 6.324, 23.822], [9.7, 2.314, 19.546], [4.581, 0.748, 22.006], [9.828, 4.882, 22.297], [8.08, 6.001, 22.002], [6.332, 1.071, 23.819], [2.968, 2.166, 19.873], [7.863, 8.654, 19.686], [4.58, 7.471, 23.393], [2.258, 3.202, 16.359], [1.072, 8.725, 21.81], [8.083, 3.475, 21.813], [9.788, 9.394, 20.014], [2.823, 9.985, 20.109], [6.422, 2.085, 19.533], [1.08, 0.752, 22.004], [2.827, 4.884, 22.3], [4.579, 5.998, 22.007], [1.065, 3.22, 19.645], [6.208, 4.746, 20.108], [6.332, 3.513, 23.768], [2.743, 4.703, 20.227], [8.083, 0.752, 22.001], [1.302, 1.921, 17.962], [9.962, 1.039, 14.406], [1.079, 3.473, 21.817], [2.826, 8.764, 23.761], [6.33, 6.323, 23.82], [8.083, 2.218, 23.395], [6.33, 4.885, 22.297], [2.809, 5.937, 18.681], [4.582, 8.723, 21.81], [2.146, 1.204, 15.768], [6.282, 9.81, 20.237], [8.075, 2.469, 18.517], [7.525, 9.445, 17.857], [1.611, 4.406, 17.928], [6.221, 7.373, 19.778], [8.082, 7.471, 23.393], [3.157, 4.636, 15.319], [9.826, 3.51, 23.771], [0.499, 0.418, 16.451], [2.934, 0.755, 18.473], [1.077, 7.472, 23.394], [0.495, 3.48, 15.537], [9.827, 6.319, 23.822], [9.831, 10.133, 22.295], [9.83, 1.068, 23.822], [1.078, 5.999, 22.006], [4.595, 8.568, 19.709], [10.232, 4.849, 20.103], [8.376, 6.764, 18.854], [0.274, 7.536, 14.586], [2.83, 3.513, 23.772], [1.08, 2.218, 23.399], [9.442, 6.962, 13.247], [6.61, 3.685, 17.414], [9.677, 4.525, 15.952], [0.613, 1.501, 11.922], [6.766, 3.474, 12.577], [8.58, 1.918, 15.139], [5.249, 2.91, 15.173], [4.392, 10.29, 11.751], [0.098, 9.186, 15.602], [2.793, 7.484, 20.0], [8.194, 8.39, 11.438], [6.039, 7.539, 15.211], [5.89, 2.273, 13.592], [6.087, 9.712, 11.772], [7.145, 6.086, 12.272], [4.416, 4.722, 18.27], [10.052, 0.423, 12.758], [9.809, 5.824, 18.731], [8.418, 3.669, 15.039], [9.219, 4.418, 17.692], [9.11, 1.51, 16.795], [4.606, 10.03, 18.147], [6.076, 10.025, 17.135], [6.467, 1.242, 16.88]]}, "structure_after_r2SCAN": {"cell_angstrom": [10.5, 10.5, 29.0], "elements": "O Si Si O O Si Si O O Si O O Si O O O O O Si O O O O O O O O O Si O O Si O O O Si Si O O O Si O O O Si O O Si O O Si Si Si O Si O O O O Si O O Si Si Si O Si Si O O O O Hf Hf O Hf Hf O O O Hf Hf O O O O O O O O O O Hf O O O Hf Hf Hf O O O O O O Hf O Hf O O O O O O O O O Hf Hf Hf O O O Hf O O O Hf O O Hf Hf Hf O O Hf O O Hf O O Hf O Hf O O Ge O O Ge O Ti O O O Ge Ti O O O Ge Ge O O O O Ge O", "tags": "100010111110100100110000101010101110111100001000010111000110101000100110121112112212122212122221121221112221121211222221211111121211212222111122111111111111111111111111", "positions_angstrom": [[10.375, 0.28, 9.711], [2.773, 7.508, 6.059], [5.548, 6.995, 6.863], [3.584, 1.217, 7.804], [4.074, 2.288, 17.346], [3.217, 6.475, 8.569], [10.246, 4.351, 10.32], [0.676, 6.897, 18.44], [4.235, 0.065, 9.999], [7.974, 7.357, 12.685], [7.53, 2.526, 9.311], [2.497, 7.604, 7.659], [5.52, 2.6, 16.62], [8.548, 8.969, 5.901], [0.393, 4.509, 6.638], [0.302, 9.325, 12.639], [6.854, 7.806, 7.375], [10.115, 5.268, 9.001], [3.711, 1.448, 9.377], [3.13, 5.379, 12.704], [9.142, 8.653, 8.472], [6.147, 5.694, 6.102], [2.276, 0.732, 5.672], [8.913, 0.657, 7.438], [4.712, 6.66, 14.318], [10.33, 0.14, 5.294], [2.114, 6.925, 14.683], [8.212, 4.478, 7.345], [1.363, 8.635, 11.572], [4.796, 1.503, 5.522], [8.959, 4.439, 11.286], [2.027, 4.667, 6.591], [2.999, 6.459, 10.181], [2.227, 1.743, 9.929], [4.782, 2.561, 9.88], [0.05, 9.358, 8.892], [6.092, 3.357, 9.372], [5.45, 9.132, 15.601], [7.154, 8.049, 13.895], [1.344, 7.114, 12.09], [6.69, 4.342, 6.802], [7.545, 0.778, 5.178], [4.416, 7.71, 5.907], [2.776, 3.269, 6.182], [7.566, 9.842, 11.124], [5.593, 3.934, 7.944], [2.401, 5.958, 5.624], [9.656, 5.201, 7.453], [9.346, 6.672, 6.842], [8.481, 0.39, 11.979], [8.824, 0.057, 5.906], [0.675, 1.571, 10.29], [2.199, 5.865, 11.486], [0.898, 8.541, 10.008], [1.202, 10.078, 5.999], [2.55, 5.073, 8.08], [4.798, 6.534, 8.223], [1.123, 4.728, 11.079], [2.794, 9.284, 11.872], [6.364, 1.635, 5.935], [6.47, 4.63, 10.263], [6.475, 1.238, 7.517], [7.373, 4.62, 11.608], [3.366, 1.736, 6.289], [7.773, 1.135, 8.5], [0.888, 9.844, 7.59], [3.291, 5.886, 14.284], [8.456, 7.984, 7.167], [6.737, 3.186, 5.69], [10.376, 2.846, 9.743], [7.533, 10.45, 9.611], [1.851, 8.677, 5.406], [4.769, 3.279, 19.626], [4.53, 2.201, 23.27], [6.644, 6.537, 16.373], [6.044, 5.906, 18.214], [1.095, 8.666, 19.536], [2.779, 1.052, 23.694], [4.365, 7.152, 17.984], [1.384, 9.825, 17.867], [2.777, 10.118, 22.167], [6.282, 10.117, 22.165], [9.942, 6.154, 15.777], [4.53, 3.454, 21.688], [7.148, 1.181, 14.202], [6.282, 8.744, 23.635], [9.78, 8.743, 23.646], [8.041, 8.706, 21.683], [4.502, 1.288, 12.674], [2.778, 6.305, 23.695], [9.661, 2.28, 19.458], [4.53, 0.729, 21.879], [9.777, 4.863, 22.171], [8.029, 5.982, 21.875], [6.281, 1.052, 23.693], [2.912, 2.144, 19.75], [7.813, 8.622, 19.564], [4.529, 7.451, 23.267], [2.19, 3.166, 16.26], [1.022, 8.705, 21.683], [8.032, 3.456, 21.686], [9.737, 9.36, 19.877], [2.77, 9.956, 19.99], [6.331, 2.047, 19.394], [1.029, 0.732, 21.878], [2.776, 4.864, 22.173], [4.528, 5.979, 21.88], [1.014, 3.195, 19.535], [6.182, 4.701, 19.965], [6.281, 3.493, 23.641], [2.702, 4.683, 20.096], [8.032, 0.732, 21.875], [1.242, 1.887, 17.853], [9.884, 1.009, 14.364], [1.028, 3.454, 21.691], [2.775, 8.744, 23.635], [6.279, 6.304, 23.694], [8.032, 2.199, 23.269], [6.279, 4.865, 22.17], [2.758, 5.917, 18.555], [4.531, 8.704, 21.683], [2.062, 1.173, 15.65], [6.235, 9.778, 20.096], [8.02, 2.504, 18.48], [7.446, 9.38, 17.709], [1.553, 4.374, 17.815], [6.173, 7.339, 19.662], [8.031, 7.451, 23.266], [3.142, 4.609, 15.262], [9.775, 3.491, 23.645], [0.44, 0.396, 16.38], [2.885, 0.72, 18.366], [1.026, 7.452, 23.268], [0.439, 3.465, 15.417], [9.776, 6.3, 23.696], [9.78, 10.113, 22.169], [9.779, 1.048, 23.696], [1.027, 5.98, 21.88], [4.551, 8.536, 19.59], [10.181, 4.836, 19.972], [8.33, 6.739, 18.72], [0.248, 7.496, 14.55], [2.779, 3.494, 23.646], [1.029, 2.198, 23.273], [9.43, 6.961, 13.181], [6.563, 3.656, 17.289], [9.602, 4.473, 15.846], [0.592, 1.51, 11.912], [6.76, 3.404, 12.485], [8.476, 1.857, 15.094], [5.216, 2.906, 15.054], [4.37, 10.248, 11.751], [0.055, 9.154, 15.52], [2.744, 7.455, 19.869], [8.148, 8.345, 11.365], [6.004, 7.52, 15.117], [5.842, 2.228, 13.506], [6.08, 9.723, 11.749], [7.131, 6.042, 12.281], [4.366, 4.692, 18.15], [10.036, 0.404, 12.725], [9.765, 5.806, 18.592], [8.347, 3.606, 14.939], [9.163, 4.377, 17.589], [9.024, 1.493, 16.746], [4.545, 10.0, 18.022], [6.006, 9.995, 17.006], [6.382, 1.202, 16.725]]}, "run_times": ["melt and quench of 2 cells with the learned potential PET-MAD, 64 runs (168 atoms): 2,478 to 6,967 s each on 4 vCPUs (AMD EPYC, Intel Xeon).", "r²SCAN relaxation, 127 runs (168 atoms): 91 to 1,007 s each on 16 vCPUs (AMD EPYC, Intel Xeon).", "HSE06 single point, 4 runs (168 atoms): 656 to 1,028 s each on 16 vCPUs (AMD EPYC, Intel Xeon)."]}